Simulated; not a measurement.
{"formula": "MgIn", "space_group": "I4_1/amd", "property": "Bader charges", "method": {"name": "r²SCAN, with Bader's analysis of the density", "program": "our DFT code", "known_error": "In our tests on over 100 crystals, our DFT code's and VASP's mean charges of an element differed by 0.01 e in the median, and by about 0.3 e at most, in perchlorates, where our DFT code's match a calculation with all the electrons."}, "notes": ["A Bader charge is not an oxidation state: in a salt it's usually smaller, and in an alloy it also counts how the atoms share the space.", "Our own script averages the atoms' charges, and gives any maximum of the density on a bond between two like atoms of a non-metal or metalloid to those atoms.", "Electrons between the atoms, as in an electride, count as an atom's unless the density has a maximum there."], "caution": "The crystal's structure or ground state is in some doubt; see the notes after the results.", "values": {"mean_charges_e": {"Mg": 1.38, "In": -1.38}, "mean_basin_volumes_Å3": {"Mg": 8.7, "In": 37.3}}, "structure": {"origin_choice": 2, "cell": {"a": 4.43, "c": 9.372}, "sites": [["Mg", "4a", 0, 0.75, 0.125], ["In", "4b", 0, 0.25, 0.375]], "relaxed_in": "r²SCAN", "starting_structure": "a calculated one from the Alexandria database"}, "ground_state": {"method": "r²SCAN", "program": "our DFT code", "energy_above_hull_meV_per_atom": 21, "magnetic_order": "none"}, "notes_on_the_results": {"notes": ["The remaining notes are on the crystal's structure and ground state.", "The crystal lies 21 meV per atom above another structure of this formula, a measured one (COD 1538230) in space group P4/mmm."]}, "run_times": {"this_property": ["Our DFT code, r²SCAN single point with Bader charges (4 atoms, 2,304 k-points): 25 s on 4 vCPUs (Intel Xeon)."]}}